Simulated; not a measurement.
{"formula": "PbB5O7F3", "space_group": "Cmc2_1", "property": "dielectric response", "method": {"name": "r²SCAN perturbation theory, at 0 K", "program": "dft", "known_error": "In our tests of r²SCAN on salts of Pb or Bi, without spin–orbit coupling, the static permittivity was typically 17% from the measured one and up to 68% (12 crystals), and no electronic permittivity under 10 was compared with a measurement."}, "notes": ["r²SCAN can greatly overstate the polar distortion of a salt of Pb or Bi, and the frequencies and the static permittivity may then be well off.", "The indices and the reflectance, at normal incidence, hold well below the gap and above the vibrations, and the polarisability is by Clausius and Mossotti's relation. A single permittivity is a mean over directions, and the single index and the reflectance follow from the mean electronic permittivity. The principal indices are listed lowest first, and the birefringence is their spread.", "Tensors have x along a and y in the plane of a and b, and a Born tensor is that of the atom at its site's listed position, with a row for each direction of the field. An element's sites are numbered in the structure's order.", "The listed frequencies are harmonic, at Γ and transverse, with each degenerate set given once. Stability away from Γ wasn't calculated.", "The static permittivity is for a cell that keeps its shape, so it leaves out any part from a piezoelectric strain.", "The remaining notes are on the crystal's structure and ground state.", "The gap in r²SCAN is typically 20 to 30% too narrow, by our tests.", "With spin–orbit coupling a gap in r²SCAN is usually too narrow, so it needn't be nearer the real one than the gap without."], "values": {"static_permittivity": 7.79, "electronic_permittivity": 2.64, "ionic_permittivity": 5.15, "refractive_index": 1.62, "principal_refractive_indices": [1.543, 1.649, 1.678], "birefringence": 0.135, "reflectance_below_the_gap": 0.057, "electronic_polarisability_Å3_per_formula_unit": 15.0, "static_permittivity_tensor": [[8.94, 0, 0], [0, 6.32, 0], [0, 0, 8.1]], "electronic_permittivity_tensor": [[2.82, 0, 0], [0, 2.38, 0], [0, 0, 2.72]], "born_charges_e": [{"site": "Pb", "mean": 3.3, "tensor": [[3.69, 0, 0], [0, 2.79, 0], [0, -0.12, 3.42]]}, {"site": "B1", "mean": 2.48, "tensor": [[2.48, 0, 0], [0, 2.44, -0.47], [0, 0.14, 2.53]]}, {"site": "B2", "mean": 2.67, "tensor": [[2.59, -0.2, 0.04], [-0.07, 2.51, 0.17], [0.03, -0.23, 2.92]]}, {"site": "B3", "mean": 2.13, "tensor": [[2.98, 0.4, -0.18], [0.13, 1.24, 0.59], [-0.03, 0.9, 2.18]]}, {"site": "O1", "mean": -1.74, "tensor": [[-2.32, 0, 0], [0, -1.4, -0.5], [0, -0.53, -1.51]]}, {"site": "O2", "mean": -1.68, "tensor": [[-2.51, -0.29, -0.13], [-0.29, -0.83, 0.06], [-0.19, -0.13, -1.72]]}, {"site": "O3", "mean": -1.73, "tensor": [[-1.9, 0.14, -0.35], [0.15, -0.89, 0.46], [-0.27, 0.64, -2.4]]}, {"site": "O4", "mean": -1.72, "tensor": [[-2.09, 0.18, 0.32], [0.25, -1.0, -0.54], [0.33, -0.64, -2.08]]}, {"site": "F1", "mean": -1.17, "tensor": [[-0.58, 0, 0], [0, -2.11, 0.64], [0, 0.48, -0.82]]}, {"site": "F2", "mean": -1.11, "tensor": [[-0.71, -0.3, -0.07], [-0.16, -1.9, 0.04], [-0.06, -0.06, -0.72]]}], "infrared_active_frequencies_cm-1": [57, 75, 80, 88, 91, 93, 103, 122, 128, 142, 144, 152, 161, 209, 231, 277, 278, 295, 297, 303, 323, 326, 338, 381, 401, 408, 429, 461, 492, 493, 500, 535, 553, 556, 586, 586, 595, 603, 637, 665, 667, 671, 691, 700, 721, 774, 801, 803, 817, 829, 846, 865, 937, 964, 989, 997, 1006, 1030, 1044, 1064, 1065, 1072, 1181, 1204, 1206, 1343, 1365, 1411, 1423, 1432, 1456], "permittivity_that_each_adds": [0.0, 0.0, 0.02, 0.34, 0.82, 1.19, 0.95, 0.27, 0.1, 0.01, 0.0, 0.0, 0.01, 0.0, 0.0, 0.01, 0.01, 0.0, 0.0, 0.03, 0.01, 0.0, 0.0, 0.01, 0.0, 0.02, 0.0, 0.0, 0.01, 0.0, 0.02, 0.0, 0.02, 0.01, 0.01, 0.0, 0.0, 0.01, 0.0, 0.01, 0.15, 0.04, 0.0, 0.01, 0.03, 0.06, 0.02, 0.04, 0.0, 0.04, 0.01, 0.07, 0.05, 0.02, 0.07, 0.21, 0.02, 0.01, 0.11, 0.02, 0.01, 0.0, 0.0, 0.08, 0.0, 0.06, 0.08, 0.02, 0.01, 0.02, 0.0], "other_optical_frequencies_cm-1": [39, 79, 111, 154, 194, 239, 281, 315, 418, 446, 520, 556, 668, 718, 770, 783, 966, 992, 1054, 1192, 1334, 1384], "highest_polar_longitudinal_frequency_cm-1": 1479}, "structure": {"cell": {"a": 10.05, "b": 8.762, "c": 8.091}, "sites": [["Pb", "4a", 0, 0.232, 0], ["B", "4a", 0, 0.178, 0.3879], ["B", "8b", 0.1354, 0.3586, 0.5794], ["B", "8b", 0.2327, 0.2386, 0.3241], ["O", "4a", 0, 0.3136, 0.503], ["O", "8b", 0.1142, 0.1751, 0.2805], ["O", "8b", 0.1526, 0.2816, 0.7363], ["O", "8b", 0.2417, 0.3223, 0.4657], ["F", "4a", 0, 0.0471, 0.4931], ["F", "8b", 0.1327, 0.4819, 0.1036]], "relaxed_in": "r²SCAN", "starting_structure": "a measured one from the Crystallography Open Database"}, "ground_state": {"method": "r²SCAN", "program": "dft", "energy_above_hull_meV_per_atom": 0, "magnetic_order": "none"}, "notes_on_the_results": {"notes": ["Of the 5.15 that the ions add to the mean permittivity, 1.19 comes from the vibration at 93 cm⁻¹ (kinetic energy 38% Pb, 32% F and 23% O), 0.95 from that at 103 cm⁻¹ (40% O, 37% Pb and 14% B) and 0.82 from that at 91 cm⁻¹ (47% Pb, 29% O, 13% F and 11% B). The lowest vibration that adds 0.1 or more is at 88 cm⁻¹ (46% F, 29% O, 14% Pb and 11% B), and adds 0.34. The polar vibrations' mean frequency, weighted by what each adds and taken over inverse squares, is 113 cm⁻¹.", "The lowest optical vibration's kinetic energy is 52% F and 39% O, and the highest one's 68% B and 31% O."]}, "run_times": {"this_property": ["r²SCAN DFPT Γ-point phonons, permittivity and Born charges with their ground state (32 atoms, 32 k-points, further k-points of its own for the field's response): 2.5 min on 16 vCPUs (Intel Xeon)."]}}